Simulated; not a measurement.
{"property": "XPS core-level shifts at a defect", "host": "bulk 2H-WS₂", "formula": "WS2", "space_group": "P6_3/mmc", "defect": "Mo on a site of W next to an interstitial H", "symbol": "Mo_W–H_i(-1)", "charge": -1, "series": ["Core-level shifts of Mo in bulk 2H-WS₂", "Core-level shifts of the host's atoms around a guest on a site of W next to an interstitial H in bulk 2H-WS₂"], "method": "Every value is calculated by DFT, and not measured, in the plane-wave PAW program VASP 6.6.1. The cell has 120 sites, on the measured lattice (Schutte et al., Journal of Solid State Chemistry, 1987, doi:10.1016/0022-4596(87)90057-0), with one mean-value k-point, a cutoff of 320 eV and the PAW files H, Mo_sv, S_GW and W_sv. The start is the lowest state of this charge in an earlier search of many sites, shapes and spins, in r²SCAN and HSE06. Its relaxation is in the meta-GGA r²SCAN, as a closed shell. That state's bonds, charges and core levels are used to choose at most three atoms, within 5.5 Å of the defect. On that structure, r²SCAN, the screened hybrid HSE06 and the GGA PBEsol give each one's binding energy as the difference of two total energies (ΔSCF), without and with a whole core hole. Its electron leaves the cell, the valence electrons relax, and the atoms and the other core electrons are held. The hole has no spin, and there is no spin–orbit coupling. Such an energy holds a constant of the PAW file, so only its shift is given, from a reference in the same supercell. Our own code aligns each cell with the perfect one by its far atoms' core levels, and takes out the potential of a charged defect's images, as Kumagai and Oba's point charges (Phys. Rev. B 89, 195205) in the crystal's calculated static permittivity. Bader charges are from critic2, with the smooth valence density summed in the whole density's basins, so they can differ from all-electron ones. The warm-ups start from neutral atoms' density, which in a charged cell draws a harmless warning from VASP's mixer (BRMIX).", "definitions": "A positive shift is to a higher binding energy. It's that between two peaks of one sample, with one Fermi level, in the limit of few defects. A defect that moves the Fermi level also moves all the peaks together, which isn't counted. A charged defect's own potential is counted, with no screening by free carriers or by a nearby defect of the other sign. The initial-state part is from the Kohn–Sham core level in the ground state, and the screening part is the rest, which is negative where the electrons screen the hole better than at the reference. The final state is the one that an SCF with a closed shell reached, and there are no satellites, widths or intensities. Few atoms lie beside a dilute defect, so a shift doesn't show that its peak could be seen. A small v is a vacancy.", "lab_check": "This method missed its lab check, whose mark was a mean miss of 25%. On 36 shifts of a host's atom with one or two known bonds changed, r²SCAN's mean miss was 0.63 eV, or 56% of the measured shifts' mean size (59% in HSE06 and 52% in PBEsol). Of the 34 that were measured at 0.3 eV or more, it gave 33 the right sign and 1 almost no shift, but it gave the smaller shift of Si–H in silicon the wrong sign. All are lines of O, C, Si, Ge or As, so no metal's line was checked, and none was measured at a lone defect in a bulk crystal. They are of the same bond at a surface, at an interface or in a film, where its strain, screening and charge differ. Our shift was too large in 13 of the 14 where our defect was charged (mostly O–H), and too small in 15 of the 22 where it was neutral. On 6 shifts between two forms of a guest, mostly in heavily doped or implanted samples, r²SCAN's mean miss was 2.55 eV (89%), with every sign right. Most of that miss is from two shifts in SiO₂ between forms of opposite charge, which it made about 2.5 times too large.", "known_error": "In our tests in r²SCAN, a cell about twice as large moved 35 shifts at 16 charged defects by a mean 0.02 eV (1.5% of their mean size) and at most 0.08, and 12 shifts at 6 neutral ones by a mean 0.04 eV (6%) and at most 0.15, at a deep defect in silicon. A cutoff of 600 eV with harder PAW files for the light elements moved 20 shifts by a mean 0.01 eV (0.7%). Like atoms' core levels in the perfect cells differ by up to 0.04 eV, and mostly by under 0.01, so a shift of under 0.1 eV means little. Searching 61 defects again, with three times the random moves, found a lower state at 7 of their 183 stable charges (4%).", "notes": ["H has no core level.", "In our test on one pair of gas molecules, the frozen core of this PAW file for Mo made the Mo 3d shift 7% larger than all-electron ΔSCF's in PySCF.", "In our tests on a few gas molecules, the frozen core of this PAW file for S made S 2p shifts about 6% larger than all-electron ΔSCF's in PySCF."], "lines": [{"line": "Mo 3d", "atom": "Mo1", "which": "the defect's own Mo", "neighbours_in_r²SCAN": "6 S at 2.37 to 2.73 Å", "Bader_charge_in_r²SCAN_e": 1.12, "against": "the line of Mo_W(0) in the same crystal", "shift_eV": {"r²SCAN": -1.22, "HSE06": -1.35, "PBEsol": -1.12}, "agreement_between_methods": "The three methods agree on the sign. They span 0.23 eV, or 19% of their mean size.", "parts_in_r²SCAN_eV": {"initial_state": -1.09, "screening": -0.13}, "alignment_and_images_included_in_r²SCAN_eV": -0.26, "reference_sites_in_r²SCAN": [{"neighbours": "6 S at 2.40 Å", "Bader_charge_e": 1.22}]}, {"line": "S 2p", "atom": "S3", "which": "an S that is bonded to H, and is on or near a site of its own, 1.4 Å from the nearest part of the defect", "neighbours_in_r²SCAN": "1 H at 1.45 Å, 2 W at 2.42 to 2.43 Å and 1 Mo at 2.73 Å", "Bader_charge_in_r²SCAN_e": -0.48, "against": "the line of S in the perfect crystal", "shift_eV": {"r²SCAN": -0.14, "HSE06": -0.15, "PBEsol": -0.18}, "agreement_between_methods": "The three methods agree on the sign. They span 0.04 eV, or 26% of their mean size.", "parts_in_r²SCAN_eV": {"initial_state": -0.18, "screening": 0.04}, "alignment_and_images_included_in_r²SCAN_eV": -0.26, "reference_sites_in_r²SCAN": [{"neighbours": "3 W at 2.40 Å", "Bader_charge_e": -0.68}]}, {"line": "S 2p", "atom": "S10", "which": "of the S at and around the defect, the one with the largest initial-state shift, which is on or near a site of its own, 2.4 Å from the nearest part of the defect", "neighbours_in_r²SCAN": "2 W at 2.39 to 2.41 Å and 1 Mo at 2.41 Å", "Bader_charge_in_r²SCAN_e": -0.69, "against": "the line of S in the perfect crystal", "shift_eV": {"r²SCAN": -0.62, "HSE06": -0.67, "PBEsol": -0.57}, "agreement_between_methods": "The three methods agree on the sign. They span 0.10 eV, or 16% of their mean size.", "parts_in_r²SCAN_eV": {"initial_state": -0.54, "screening": -0.08}, "alignment_and_images_included_in_r²SCAN_eV": -0.24, "reference_sites_in_r²SCAN": [{"neighbours": "3 W at 2.40 Å", "Bader_charge_e": -0.68}]}], "structure_in_r²SCAN": {"shape": "One Mo lies on a 6-fold site of W, with 6 S at 2.37 to 2.73 Å. One H lies between the sites, with 1 S at 1.45 Å. Those two atoms are 4.17 Å apart.", "largest_force_eV_per_Å": 0.03, "triplet_above_the_closed_shell_at_this_structure_and_k_point_eV": 0.53, "nearest_and_most_shifted_atoms": {"columns": "atom, x, y and z (Å from the defect's middle), Bader charge (e), and initial-state shift (eV; Mo 3d, S 2p and W 4f) from its own site in the perfect crystal, or for one of the defect's own atoms from its reference", "rows": ["Mo1 1.367 -0.790 -1.362 +1.12 -1.09", "H2 -1.367 0.790 1.362 -0.04 –", "S3 -0.371 0.213 0.484 -0.48 -0.18", "S4 -0.250 0.143 -2.817 -0.70 -0.52", "S5 1.350 -2.627 -2.871 -0.68 -0.54", "S6 2.953 0.142 -2.870 -0.68 -0.54", "S7 -3.405 0.138 0.317 -0.69 -0.33", "S8 -1.824 2.880 0.315 -0.69 -0.33", "S9 1.348 -2.562 0.275 -0.69 -0.54", "S10 2.894 0.111 0.274 -0.69 -0.54", "S11 -0.221 1.952 3.354 -0.69 -0.18", "S12 -1.803 -0.789 3.354 -0.69 -0.18", "W13 -0.246 1.932 -1.222 +1.32 -0.49", "W14 -1.799 -0.755 -1.221 +1.32 -0.49", "S15 -3.373 1.945 3.342 -0.68 -0.17", "W16 2.917 -3.513 -1.284 +1.34 -0.40", "S17 -1.803 -2.586 -2.814 -0.70 -0.42"]}, "references": {"Mo_W(0)": "One Mo lies on a 6-fold site of W, with 6 S at 2.40 Å."}, "primitive_cell_Å": ["3.1530 0.0000 0.0000", "-1.5765 2.7306 0.0000", "0.0000 0.0000 12.3230"], "supercell_matrix": [[0, -4, 0], [1, 0, 1], [-5, -3, 0]], "nearest_image_Å": 12.6}, "run_times": ["r²SCAN relaxation in VASP, with core levels and a triplet's single point, 2 runs (120 to 121 atoms): 360 to 604 s each on 16 vCPUs (AMD EPYC).", "r²SCAN relaxation of the perfect cell in VASP, with core levels (120 atoms): 368 s on 16 vCPUs (AMD EPYC).", "r²SCAN single point in VASP, and its Bader charges in critic2, 3 runs (120 to 121 atoms): 146 to 216 s each on 16 vCPUs (AMD EPYC).", "r²SCAN single points without a core hole and with each, in VASP, from a semilocal warm-up, 3 runs (120 to 121 atoms): 343 to 664 s each on 16 vCPUs (Intel Xeon).", "HSE06 single point without a core hole, in VASP, from a semilocal warm-up, 3 runs (120 to 121 atoms): 685 to 1,324 s each on 16 vCPUs (AMD EPYC).", "HSE06 single point with a core hole, in VASP, from a semilocal warm-up, 5 runs (120 to 121 atoms): 892 to 1,360 s each on 16 vCPUs (AMD EPYC, Intel Xeon).", "PBEsol single points without a core hole and with each, in VASP, from a semilocal warm-up, 3 runs (120 to 121 atoms): 160 to 311 s each on 16 vCPUs (AMD EPYC, Intel Xeon).", "PBEsol single point without a core hole, in VASP, from a semilocal warm-up (120 atoms): 90 s on 16 vCPUs (Intel Xeon)."]}